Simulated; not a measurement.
{"formula": "YPO4", "space_group": "P2_1/c", "property": "electronic permittivity and Born charges", "method": {"name": "HSE06 perturbation theory, with the ions held, on the structure from r²SCAN", "program": "dft", "known_error": "In our tests of HSE06 on 19 crystals without moments, the electronic permittivity was typically 2% from the measured one, and at worst 35% too low."}, "notes": ["The indices and the reflectance, at normal incidence, hold well below the gap and above the vibrations, and the polarisability is by Clausius and Mossotti's relation. A single permittivity is a mean over directions, and the single index and the reflectance follow from the mean electronic permittivity. The principal indices are listed lowest first, and the birefringence is their spread.", "Tensors have x along a and y in the plane of a and b, and a Born tensor is that of the atom at its site's listed position, with a row for each direction of the field. An element's sites are numbered in the structure's order.", "The structure's stability wasn't tested in HSE06.", "The remaining notes are on the crystal's structure and ground state.", "The gap in r²SCAN is typically 20 to 30% too narrow, by our tests."], "structure": {"cell": {"a": 6.292, "b": 6.777, "c": 7.912, "beta": 126.18}, "sites": [["Y", "4e", 0.1887, 0.1522, 0.2816], ["P", "4e", 0.311, 0.6603, 0.1981], ["O", "4e", 0.1208, 0.6616, 0.6144], ["O", "4e", 0.1807, -0.0014, 0.7475], ["O", "4e", 0.3447, 0.5993, 0.028], ["O", "4e", 0.4054, 0.2085, 0.1178]], "relaxed_in": "r²SCAN", "starting_structure": "a calculated one from the Materials Cloud three-dimensional crystals database, as copied in the data set Massive Atomic Diversity"}, "values": {"electronic_permittivity": 3.15, "refractive_index": 1.78, "principal_refractive_indices": [1.757, 1.757, 1.811], "birefringence": 0.054, "reflectance_below_the_gap": 0.078, "electronic_polarisability_Å3_per_formula_unit": 6.79, "electronic_permittivity_tensor": [[3.28, 0, -0.01], [0, 3.09, 0], [-0.01, 0, 3.09]], "born_charges_e": [{"site": "Y", "mean": 3.96, "tensor": [[4.0, 0.16, -0.05], [0.01, 3.93, -0.07], [-0.07, -0.13, 3.94]]}, {"site": "P", "mean": 3.57, "tensor": [[4.02, -0.01, -0.01], [-0.01, 3.42, 0.07], [0.03, 0.03, 3.28]]}, {"site": "O1", "mean": -1.91, "tensor": [[-1.69, -0.43, -0.16], [-0.46, -2.26, -0.14], [-0.13, -0.08, -1.78]]}, {"site": "O2", "mean": -1.89, "tensor": [[-2.2, 0.4, 0.12], [0.44, -2.32, -0.18], [0.1, -0.25, -1.15]]}, {"site": "O3", "mean": -1.89, "tensor": [[-2.11, 0.23, 0.34], [0.23, -1.51, -0.52], [0.37, -0.41, -2.05]]}, {"site": "O4", "mean": -1.84, "tensor": [[-2.01, 0.04, -0.23], [0.06, -1.27, 0.48], [-0.3, 0.44, -2.24]]}]}, "measured": ["Measured on YPO4 (xenotime): refractive index 1.72 (at 589 nm, mineral).", "Measured on YPO4 (xenotime, I41/amd): size of the birefringence 0.096."], "ground_state": {"method": "r²SCAN", "program": "dft", "energy_above_hull_meV_per_atom": 38, "magnetic_order": "none"}, "notes_on_the_results": {"notes": ["The remaining notes are on the crystal's structure and ground state.", "The crystal lies 38 meV per atom above another structure of this formula, a measured one (COD 1530427) in space group I4_1/amd."]}, "run_times": {"this_property": ["HSE06 single point (24 atoms, 12 k-points): 17 s on 16 vCPUs (Intel Xeon).", "HSE06 DFPT permittivity and Born charges with their ground state (24 atoms, 12 k-points): 5.4 min on 16 vCPUs (AMD EPYC).", "Together these used 91 vCPU-minutes."]}}